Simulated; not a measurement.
{"formula": "CdMn3Cl8", "space_group": "R-3m", "property": "Bader charges", "method": {"name": "r²SCAN+U+rVV10 (U = 1.7 eV on Mn), with Bader's analysis of the density", "program": "our DFT code", "known_error": "In our tests on over 100 crystals, our DFT code's and VASP's mean charges of an element differed by 0.01 e in the median, and by about 0.3 e at most, in perchlorates, where our DFT code's match a calculation with all the electrons."}, "notes": ["A Bader charge is not an oxidation state: in a salt it's usually smaller, and in an alloy it also counts how the atoms share the space.", "Our own script averages the atoms' charges, and gives any maximum of the density on a bond between two like atoms of a non-metal or metalloid to those atoms.", "The remaining notes are on the crystal's structure and ground state.", "In our tests on five chlorides and bromides, the gap in r²SCAN with a U was up to 1.5 eV too narrow.", "r²SCAN+U+rVV10 can choose the wrong magnetic order, or give one to a crystal that really has none."], "structure": {"cell": {"a": 7.459, "c": 17.439}, "sites": [["Cd", "3a", 0, 0, 0], ["Mn", "9e", 0.5, 0, 0], ["Cl", "6c", 0, 0, 0.2538], ["Cl", "18h", 0.1621, 0.8379, 0.5861]], "relaxed_in": "r²SCAN+U+rVV10 (U = 1.7 eV on Mn)", "starting_structure": "a calculated one from the Alexandria database"}, "values": {"mean_charges_e": {"Cd": 1.21, "Mn": 1.45, "Cl": -0.7}, "mean_basin_volumes_Å3": {"Cd": 15.5, "Mn": 11.3, "Cl": 28.7}}, "ground_state": {"method": "r²SCAN+U+rVV10", "program": "our DFT code", "energy_above_hull_meV_per_atom": 3, "magnetic_order": "antiferromagnetic"}, "notes_on_the_results": {"notes": ["The remaining notes are on the crystal's structure and ground state.", "The crystal's relaxation began in space group C2/m with 12 atoms in the primitive cell, and ended within 0.03 Å of the higher symmetry of space group R-3m."]}, "run_times": {"this_property": ["Our DFT code, r²SCAN+U+rVV10 single point with Bader charges (24 atoms, 72 k-points, spin-polarised): 39 s on 16 vCPUs (AMD EPYC)."]}}